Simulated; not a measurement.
{"formula": "Y2RhSi3", "space_group": "Fmmm", "property": "Bader charges", "method": {"name": "r²SCAN, with Bader's analysis of the density", "program": "our DFT code", "known_error": "In our tests on over 100 crystals, our DFT code's and VASP's mean charges of an element differed by 0.01 e in the median, and by about 0.3 e at most, in perchlorates, where our DFT code's match a calculation with all the electrons."}, "notes": ["Sites are numbered by element in the order of the structure's list, and are given only where an element's atoms differ by 0.05 e or more.", "A Bader charge is not an oxidation state: in a salt it's usually smaller, and in an alloy it also counts how the atoms share the space.", "Our own script averages the atoms' charges, and gives any maximum of the density on a bond between two like atoms of a non-metal or metalloid to those atoms.", "Electrons between the atoms, as in an electride, count as an atom's unless the density has a maximum there."], "caution": "The crystal's structure or ground state is in some doubt; see the notes after the results.", "values": {"mean_charges_e": {"Y": 1.75, "Rh": -1.59, "Si": -0.64}, "charges_of_unlike_sites_e": {"Y1": 1.78, "Y2": 1.72}, "mean_basin_volumes_Å3": {"Y": 15.2, "Rh": 24.2, "Si": 20.3}}, "structure": {"cell": {"a": 8.105, "b": 8.123, "c": 14.05}, "sites": [["Y", "8f", 0.25, 0.25, 0.25], ["Y", "8g", 0.2494, 0, 0], ["Rh", "8i", 0, 0, 0.3336], ["Si", "8i", 0, 0, 0.1672], ["Si", "16m", 0, 0.2486, 0.4162]], "relaxed_in": "r²SCAN", "starting_structure": "a calculated one from the Alexandria database"}, "ground_state": {"method": "r²SCAN", "program": "our DFT code", "energy_above_hull_meV_per_atom": 5, "magnetic_order": "none"}, "notes_on_the_results": {"notes": ["The remaining notes are on the crystal's structure and ground state.", "The crystal lies 5 meV per atom above another structure of this formula, one from the Materials Project in space group P6_3/mmc."]}, "run_times": {"this_property": ["Our DFT code, r²SCAN single point with Bader charges (12 atoms, 400 k-points): 10 s on 16 vCPUs (Intel Xeon)."]}}